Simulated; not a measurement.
{"formula": "B4C", "space_group": "R-3m", "property": "the electronic and static permittivities, Born charges and optical vibrations at Γ", "method": {"name": "the dielectric response, starting from the crystal as relaxed in r²SCAN+D4", "program": "our DFT code", "run_in": "r²SCAN+D4", "as_run": ["Our DFT code calculated the response to a field by perturbation theory in r²SCAN, and the vibrations at Γ from displacements in r²SCAN+D4, for the relaxed crystal."], "by_quantity": ["birefringence: r²SCAN, of the electrons alone, at long wavelengths; in size", "electronic permittivity: r²SCAN", "refractive index: r²SCAN, of the electrons alone, at long wavelengths"], "in_general": "Perturbation theory gives the electronic permittivity and, except in most magnets, the Born charges. Where it can't take the ground state's functional, another stands in. Harmonic vibrations give the ions' part. Against measurements, r²SCAN's electronic permittivity was typically 5% off (HSE06's 2%), at worst 31% high or 66% low, and the top frequency 3%. Across 120 crystals, r²SCAN's static permittivity was typically 4% off below 20, and 21% above. Our DFT code gives the electrons' response and force constants. A repeat uses VASP. Our own scripts take slopes where runs give only forces or Berry phases, impose symmetry and sum rules, find the modes, and apply Gonze and Lee's formulas.", "caveats": ["This is the ideal B₁₂(CCC) structure that was first published. Real boron carbide has mostly B₁₁C icosahedra and C–B–C chains, and a model of that is calculated apart."]}, "notes": ["Our DFT code calculated the response to a field by perturbation theory in r²SCAN, and the vibrations at Γ from displacements in r²SCAN+D4, for the relaxed crystal."], "structure": {"cell": {"a": 5.62, "c": 12.048}, "sites": [["B", "18h", 0.1079, 0.8921, 0.3861], ["B", "18h", 0.1659, 0.8341, 0.1405], ["C", "3a", 0, 0, 0], ["C", "6c", 0, 0, 0.1099]], "relaxed_in": "r²SCAN+D4", "starting_structure": "a calculated one from the Materials Project"}, "values": {"electronic_permittivity": "7.84 (in r²SCAN)", "static_permittivity": 8.7, "refractive_index": "2.8 (in r²SCAN)", "birefringence": "0.28 (in r²SCAN)", "lowest_optical_vibration_at_Γ_in_cm⁻¹": 440, "highest_vibration_at_Γ_without_the_longitudinal_shift_in_cm⁻¹": 1733, "highest_vibration_at_Γ_with_the_longitudinal_shift_in_cm⁻¹": 1789}, "notes_on_the_results": {"notes": ["Electronic permittivity ε∞, with the ions held: 7.31 in the plane of a and b and 8.90 along c, with a mean of 7.84. Well below the gap and above the vibrations, the mean gives a refractive index of 2.800, and the birefringence is 0.280, with the higher index for a field along c.", "Born charges in e, as means over directions: B1 −0.07 (principal values −0.28, −0.20 and +0.26), B2 +0.29 (principal values −0.35, −0.09 and +1.31), C1 +2.90 (principal values +1.23, +1.23 and +6.23), C2 −2.09 (principal values −2.74, −1.76 and −1.76).", "Static permittivity, with the ions free and the cell held: 7.89 in the plane of a and b and 10.4 along c, with a mean of 8.73. Of the 0.90 that the ions add to the mean, 0.23 comes from the vibration at 861 cm⁻¹ (kinetic energy 96% B), 0.19 from that at 1733 cm⁻¹ (98% C) and 0.18 from that at 1004 cm⁻¹ (87% B and 13% C). The polar vibrations' mean frequency, weighted by what each adds and taken over inverse squares, is 813 cm⁻¹.", "Optical vibrations at Γ, without the longitudinal shift, run from 440 to 1733 cm⁻¹, and number 42. The lowest one's kinetic energy is 71% C and 29% B, and the highest one's 98% C. With the field that a long polar wave brings, the highest frequency in any direction is 1789 cm⁻¹."]}, "run_times": {"this_calculation": ["Our DFT code, r²SCAN+D4 finite-difference Γ-point phonons with their ground state (15 atoms, 175 k-points): 1.9 min on 16 vCPUs (Intel Xeon).", "Our DFT code, r²SCAN DFPT permittivity and Born charges with their ground state (15 atoms, 175 k-points, 288-point k-mesh for the field's response in a reduced basis): 56 s on 16 vCPUs (Intel Xeon).", "Together these used 45 vCPU-minutes."]}}